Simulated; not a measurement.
{"reaction": "Ir(C5Me5)(C2H4)2 → Ir(C2H4)2 + C5Me5", "what": "Loss of C5Me5 from bis(ethylene)(pentamethylcyclopentadienyl)iridium as a radical, in the gas", "ligands": {"C5Me5": "pentamethylcyclopentadienyl", "C2H4": "ethylene"}, "about": "Each species is calculated as one uncharged molecule in vacuum, in its lowest form found, whatever its form in a real solid, liquid or vapour. Molecules are chosen to fill series, and some have never been made.", "series": ["Loss of X from Ir(C2H4)2X as a radical, in the gas"], "method": {"program": "The DFT code, in Gaussian basis sets, with all electrons and scalar relativity (X2C).", "structures": "Shapes, conformers and spins were searched with the learned potential OrbMol-v2. The lowest few of each spin were then relaxed in PBE0-D3(BJ), which also gave the harmonic vibrations. That used x2c-TZVPPall on C and H, and the energies' basis on other atoms.", "energies": "Single points on those structures, each with a search for lower electronic states, in x2c-TZVPPall (quadruple zeta from K on) with added diffuse functions, and with no counterpoise correction. Open shells are unrestricted, and so is a singlet where that lowers it. Each species has the spin that is lowest in ωB97M-V, which is the main method. ωB97M(2) is a double hybrid. Its second-order term can fail badly for a partly filled d shell, above all in the first row.", "CCSD(T)": "On restricted Hartree–Fock orbitals, in x2c-TZVPPall, plus MP2's change on going to x2c-QZVPPall with added diffuse functions. Hf to Hg instead have cc-pwCVTZ-PP and cc-pwCVQZ-PP, with core potentials. The valence is correlated, with any shells just under it, and the rest is frozen. It isn't extrapolated to a complete basis.", "thermal_terms": "An ideal gas at 1 bar, of rigid rotors with PBE0-D3(BJ)'s unscaled harmonic vibrations. The entropy of modes under about 100 cm⁻¹ is damped by Grimme's formula. Only one conformer counts, so entropies and free energies of floppy molecules are rough. All the methods share these terms, and the spin–orbit shift.", "charges_and_bond_orders": "Intrinsic charges and spin populations come from the DFT code's own form of intrinsic atomic orbitals, and bond orders are Wiberg–Mayer indices in similar orbitals.", "spin_orbit_coupling": "Its shift is that of self-consistent two-component PBE0, in a triple-zeta basis with spin–orbit core potentials on heavy atoms. A light degenerate radical has its first-order lowering instead, and a free F, Cl or Br atom has its hydride's shift plus that lowering (an atom's from the DFT code's built-in PBE atom)."}, "check_against_measurements": "This reaction counts as unchecked, as the check had too few cases like it. On 30 measured transition metals' bond enthalpies (nearly all to F, Cl or methyl, and none of them to Zr or Hf), ωB97M-V is off by a mean of 18 kJ/mol (4.8%), and passes the marks that were set beforehand.", "check_of_the_search": "Of 139 random reactions that were searched again, with 2.5 times the effort and other random starts, 0 of 263 species and 2 of 32 saddles came out over 4 kJ/mol lower. The largest fall in a barrier was 41 kJ/mol (13%). The reaction enthalpies moved by a mean of 0.1 kJ/mol (0.04%). That leaves out 1 whose repeat hadn't ended.", "doubts": ["Some of these results are doubtful; see the notes after them."], "products_less_reactants": {"enthalpy_at_298_K_kJ_per_mol": {"ωB97M-V": 357.6, "PBE0-D3(BJ)": 351.1, "r²SCAN-D4": 330.5, "ωB97M(2)": 410.4, "CCSD(T)": 382.1}, "agreement": "The 5 values agree on its sign. They span 80 kJ/mol, or 22% of ωB97M-V's.", "its_parts_kJ_per_mol": {"ωB97M-V electronic energy": 399.5, "spin–orbit shift": -25.2, "PBE0-D3(BJ) zero-point energy": -21.0, "heating to 298 K": 4.3}, "PBE0-D3(BJ)_entropy_at_298_K_J_per_mol_K": 207, "ωB97M-V_Gibbs_energy_at_1_bar_kJ_per_mol": {"298 K": 296, "500 K": 254, "700 K": 213}, "D3(BJ)_dispersion's_part_of_PBE0's_value_kJ_per_mol": 42.0}, "the_broken_bond_in_PBE0-D3(BJ)": {"ligand": "C5Me5", "binds": "by 5 of its 5 possible donor atoms", "distances_Å": {"Ir–C": [2.175, 2.223, 2.227, 2.247, 2.25]}, "sum_of_those_bonds'_orders": 1.24, "ligand's_intrinsic_charge_e": -0.26, "ligand's_Bader_charge_e": -0.13, "electronic_energy_to_part_the_unrelaxed_fragments_kJ_per_mol": 533, "their_relaxation_afterwards_kJ_per_mol": {"the rest": -117, "the ligand": -24}}, "ceilings_on_the_rate": {"method": "A rough ceiling, as no path was searched: the equilibrium constant, times the rate at which the two products would rejoin if every collision of hard spheres 5 Å across did so, and at most kT/h. A barrier to rejoining, a change of spin or the need to line up makes the real rate lower, perhaps by powers of ten. It's the forward rate alone, in the high-pressure limit, so a small molecule at a reactor's pressure can be far slower, and a surface far faster. The rates aren't checked against measurements, and an error of 10 kJ/mol changes one 8-fold at 300 °C. The methods share their entropies, whose error can be tenfold too, and isn't in the spread.", "200 °C": {"log10_of_the_rate_per_s": {"ωB97M-V": -19.1, "PBE0-D3(BJ)": -18.4, "r²SCAN-D4": -16.1, "ωB97M(2)": -24.9, "CCSD(T)": -21.8}, "spread_across_methods_in_powers_of_ten": 8.8, "in_ωB97M-V": {"set_by": "the products' parting", "ΔH_kJ_per_mol": 357, "log10_of_the_prefactor_of_exp(−ΔH/RT)_per_s": 20.4}}, "300 °C": {"log10_of_the_rate_per_s": {"ωB97M-V": -12.2, "PBE0-D3(BJ)": -11.6, "r²SCAN-D4": -9.8, "ωB97M(2)": -17.0, "CCSD(T)": -14.5}, "spread_across_methods_in_powers_of_ten": 7.3, "in_ωB97M-V": {"set_by": "the products' parting", "ΔH_kJ_per_mol": 357, "log10_of_the_prefactor_of_exp(−ΔH/RT)_per_s": 20.3}}, "400 °C": {"log10_of_the_rate_per_s": {"ωB97M-V": -7.4, "PBE0-D3(BJ)": -6.9, "r²SCAN-D4": -5.3, "ωB97M(2)": -11.5, "CCSD(T)": -9.3}, "spread_across_methods_in_powers_of_ten": 6.2, "in_ωB97M-V": {"set_by": "the products' parting", "ΔH_kJ_per_mol": 356, "log10_of_the_prefactor_of_exp(−ΔH/RT)_per_s": 20.2}}}, "species": [{"species": "Ir(C5Me5)(C2H4)2", "name": "bis(ethylene)(pentamethylcyclopentadienyl)iridium", "formula": "C14H23Ir", "spin": "singlet", "spins_tried": ["singlet", "triplet"], "starts_relaxed": {"by the learned potential": 38, "by DFT, until clearly higher": 3}, "in_PBE0-D3(BJ)": {"bonds_to_the_centre": [{"ligand": "C5Me5", "count": 1, "binds": "by 5 of its 5 possible donor atoms", "distances_Å": {"Ir–C": [2.175, 2.223, 2.227, 2.247, 2.25]}, "sum_of_those_bonds'_orders": 1.24, "ligand's_intrinsic_charge_e": -0.26}, {"ligand": "C2H4", "count": 1, "binds": "by 2 of its 2 possible donor atoms", "distances_Å": {"Ir–C": [2.095, 2.096]}, "sum_of_those_bonds'_orders": 1.18, "ligand's_intrinsic_charge_e": -0.31}, {"ligand": "C2H4", "count": 1, "binds": "by 2 of its 2 possible donor atoms", "distances_Å": {"Ir–C": [2.106, 2.106]}, "sum_of_those_bonds'_orders": 1.14, "ligand's_intrinsic_charge_e": -0.31}], "angles_degrees": {"C2H4–Ir–C2H4": [94], "C2H4–Ir–C5Me5": [133]}, "centre's_charge_e": {"intrinsic": 0.87, "Bader": 0.6}, "dipole_moment_D": 2.8, "highest_filled_level_eV": -5.43, "orbital_gap_eV": 5.14, "zero_point_energy_kJ_per_mol": 872.1, "entropy_at_298_K_J_per_mol_K": 571, "strongest_harmonic_infrared_bands_[cm⁻¹,km/mol]": [[1187, 36], [3041, 158], [3111, 142], [3142, 63], [3201, 76]], "atoms_Å": "Ir 0.000 0.000 0.000; C -0.200 -3.139 -0.961; C -0.873 -1.818 -0.814; C -1.690 -1.412 0.301; C -1.984 -2.226 1.513; C -2.243 -0.138 -0.018; C -3.188 0.643 0.825; C -1.798 0.233 -1.332; C -2.209 1.459 -2.068; C -0.966 -0.807 -1.837; C -0.383 -0.890 -3.203; H 0.683 -3.069 -1.596; H -0.874 -3.872 -1.413; H 0.117 -3.535 0.004; H -2.215 -1.593 2.369; H -1.134 -2.850 1.787; H -2.840 -2.887 1.344; H -3.041 0.435 1.884; H -3.064 1.716 0.678; H -4.225 0.396 0.576; H -3.137 1.287 -2.621; H -1.447 1.768 -2.784; H -2.383 2.294 -1.389; H -1.063 -1.404 -3.890; H -0.184 0.101 -3.610; H 0.559 -1.439 -3.200; C 2.027 -0.474 -0.249; C 1.589 -0.867 1.055; H 2.700 0.371 -0.348; H 2.186 -1.235 -1.008; H 1.423 -1.921 1.264; H 1.938 -0.314 1.921; C 0.159 1.635 1.318; C 0.586 2.023 0.012; H -0.809 1.966 1.684; H 0.898 1.527 2.105; H 1.640 2.202 -0.168; H -0.063 2.643 -0.599"}}, {"species": "Ir(C2H4)2", "name": "bis(ethylene)iridium", "formula": "C4H8Ir", "spin": "doublet", "⟨S²⟩_in_ωB97M-V": 0.757, "starts_relaxed": {"by the learned potential": 32, "by DFT, until clearly higher": 2}, "in_PBE0-D3(BJ)": {"bonds_to_the_centre": [{"ligand": "C2H4", "count": 2, "binds": "by 2 of its 2 possible donor atoms", "distances_Å": {"Ir–C": [2.107, 2.108]}, "sum_of_those_bonds'_orders": 1.17, "ligand's_intrinsic_charge_e": -0.2}], "angles_degrees": {"C2H4–Ir–C2H4": [180]}, "centre's_charge_e": {"intrinsic": 0.39, "Bader": 0.28}, "centre's_intrinsic_spin_population": 1.07, "dipole_moment_D": 0.01, "highest_filled_level_eV": -5.71, "orbital_gap_eV": 3.22, "zero_point_energy_kJ_per_mol": 280.6, "entropy_at_298_K_J_per_mol_K": 338, "strongest_harmonic_infrared_bands_[cm⁻¹,km/mol]": [[430, 32], [969, 14], [1255, 56], [1441, 12], [1532, 20]], "atoms_Å": "Ir 0.000 0.000 0.000; C -0.704 1.294 1.506; C 0.026 0.254 2.092; H -1.790 1.285 1.516; H -0.265 2.279 1.379; H -0.479 -0.583 2.565; H 1.046 0.413 2.430; C -0.250 -1.159 -1.742; C 0.920 -0.398 -1.855; H -0.205 -2.213 -1.486; H -1.159 -0.859 -2.254; H 0.939 0.506 -2.455; H 1.894 -0.849 -1.690"}}, {"species": "C5Me5", "name": "pentamethylcyclopentadienyl radical", "formula": "C10H15", "smiles": "C[C]1C(C)=C(C)C(C)=C1C", "spin": "doublet", "⟨S²⟩_in_ωB97M-V": 0.767}], "notes_on_the_results": {"doubts": ["The reaction energy by ωB97M(2) lies 53 kJ/mol outside the range of ωB97M-V, PBE0-D3(BJ) and r²SCAN-D4. Either side may be wrong, as where one determinant describes a species badly."]}, "run_times": ["search over shapes, conformers and spins, with the learned potential OrbMol-v2, 3 runs (13 to 38 atoms): 55 to 330 s each on 4 vCPUs (AMD EPYC).", "PBE0-D3(BJ) relaxations and vibrations, in the DFT code (38 atoms): 621 s on 16 vCPUs (AMD EPYC).", "single points in four functionals, with PBE0's charges and bond orders, in the DFT code (38 atoms): 295 s on 16 vCPUs (AMD EPYC).", "PBE0-D3(BJ) relaxations and vibrations, in the DFT code, 2 runs (13 to 25 atoms): 180 to 296 s each on 8 vCPUs (AMD EPYC).", "single points in four functionals, with PBE0's charges and bond orders, in the DFT code, 2 runs (13 to 25 atoms): 133 to 236 s each on 8 vCPUs (AMD EPYC).", "PBE0 single points without and with spin–orbit coupling, in the DFT code (38 atoms): 30 s on 16 vCPUs (AMD EPYC).", "CCSD(T) in a triple-zeta basis, and MP2 in a quadruple-zeta one, in the DFT code, 2 runs (25 to 38 atoms): 71 to 141 s each on one H200.", "PBE0 single points without and with spin–orbit coupling, in the DFT code (13 atoms): 52 s on 4 vCPUs (AMD EPYC).", "CCSD(T) in a triple-zeta basis, and MP2 in a quadruple-zeta one, in the DFT code (13 atoms): 927 s on 16 vCPUs (AMD EPYC).", "PBE0 single points without and with spin–orbit coupling, in the DFT code (25 atoms): 63 s on 8 vCPUs (AMD EPYC).", "PBE0-D3(BJ) single points of the two unrelaxed fragments, in the DFT code (13 atoms): 14 s on 16 vCPUs (AMD EPYC)."]}